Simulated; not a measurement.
{"formula": "ZrPd7Sn2", "space_group": "I4/mmm", "property": "optical response and colour of a metal", "method": {"name": "r²SCAN", "program": "dft", "known_error": "In our tests on 21 metals, its reflectance near 633 nm missed the measured one by 4 percentage points in the median, but by 19 to 28 in copper, TiN and AuAl₂, and in an earlier test by 38 in VN."}, "notes": ["The spectrum is that of independent particles, without local fields or spin–orbit coupling. The free electrons' damping isn't calculated, but taken as 0.1 eV. The transitions between bands are smeared by 0.1 eV, and their lifetimes, which would smooth peaks and dips, are left out.", "A reflectance is a flat surface's at normal incidence, and the colour is that of its mirror reflection in daylight. They and ε are means over polarisations. The film is free-standing and has that mean ε, and the sunlight is AM1.5G. The sphere is far smaller than the wavelength, and a value for a range is a mean over photon energy.", "The lowest plasmon is taken as the first energy at which ε₁ rises through zero with an ε₂ under 2, or under 5 if that zero is sharp."], "values": {"unscreened_plasma_energy_of_free_electrons_eV": 3.99, "least_unscreened_plasma_energy_over_polarisations_eV": 3.58, "polarisation_of_plasmon_and_onset": "across c", "lowest_plasmon_eV": null, "interband_onset_eV": null, "reflectance_percent": {"450 nm": 60, "550 nm": 64, "633 nm": 62, "650 nm": 60}, "permittivity_at_633_nm": {"ε1": -1.8, "ε2": 35}, "interband_ε2": {"0.5 eV": 47, "0.75 eV": 22, "1 eV": 17, "1.25 eV": 23, "1.5 eV": 29, "2 eV": 33, "3 eV": 13, "5 eV": 7.1}, "plasmonic_quality_−ε1/ε2_at_633_nm": 0.05, "colour_CIELAB": {"L*": 84, "a*": -1, "b*": 3, "C*": 3}, "sunlight_absorbed_by_an_opaque_piece_percent": 41, "daylight_through_a_10_nm_film_percent": 15, "width_of_hyperbolic_range_eV": 0.0, "absorption_of_a_small_sphere_in_water_um2_per_um3": {"400 to 700 nm": 13, "700 to 1350 nm": 4.0}, "mean_interband_ε2_from_800_to_2500_nm": 24}, "structure": {"cell": {"a": 4.028, "c": 22.095}, "sites": [["Zr", "2a", 0, 0, 0], ["Pd", "2b", 0, 0, 0.5], ["Pd", "4d", 0, 0.5, 0.25], ["Pd", "8g", 0, 0.5, 0.0889], ["Sn", "4e", 0, 0, 0.3298]], "relaxed_in": "r²SCAN", "starting_structure": "a calculated one from the Alexandria database"}, "ground_state": {"method": "r²SCAN", "program": "dft", "energy_above_hull_meV_per_atom": 67, "magnetic_order": "none"}, "notes_on_the_results": {"notes": ["The free electrons' plasma energy is 3.99 eV (4.2 across c and 3.6 along c). The plasmon is given for light polarised across c, where the crystal conducts best. That polarisation's ε₁ first rises through zero at 0.87 eV, but with an ε₂ of 17 that is too damped to count as a plasmon. That polarisation has no plasmon up to 24 eV.", "Up to 8 eV, the mean ε₂ of the transitions between bands has a local peak of 39 at 1.8 eV. For light polarised across c, the ε₂ of the transitions between bands is already over 1 at 0.3 eV, the lowest energy that is looked at, so no onset is given.", "At 633 nm, by axis, ε is 10 + 27i across c and −25 + 50i along c. Depending on the polarisation, it reflects 54% across c and 76% along c, a contrast of 21 points by the unrounded values.", "The absorption of a small sphere of it in water has no strong, clear peak between 0.5 and 5 eV, but rises to 72 μm² per μm³ by 5 eV. The sphere's plasmon needs ε₁ near −3.5 and a small ε₂.", "From 1.80 eV to 2.18 eV, ε₁ is negative for one polarisation and positive for another. But to count as hyperbolic it has to be larger in size than ε₂ in both, and no such range is 0.05 eV wide. Within that stretch it comes nearest at 1.92 eV, where ε is 10 + 26i across c and −22 + 56i along c."]}, "run_times": {"this_property": ["r²SCAN single point with independent-particle optics (10 atoms, 324 k-points, 162-point k-mesh for the optics, 177 bands, k·p interpolation between the k-points): 94 s on 4 vCPUs (AMD EPYC)."]}}